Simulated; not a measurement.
{"formula": "Li3P7", "space_group": "P2_12_12_1", "property": "point defect", "of": {"defect": "Si on P's site", "site": ["P", "4a", 0.0339, 0.9436, 0.566]}, "method": {"name": "HSE06 supercell at one k-point, with the atoms held where r²SCAN left them after a search in PBEsol, and corrected for its size", "program": "VASP 6.6.1, with our DFT code for the band gap and the permittivities, and pydefect 0.10.1 for the correction", "known_error": "Only two deep acceptors' levels were checked, which were 0.06 and 0.13 eV deeper than measured; it binds localised holes less deeply than our study in r²SCAN, by up to 2 eV in the widest gaps."}, "notes": ["Charges from +1 to −1 were calculated, in a supercell of 80 atoms whose images lie 12.4 Å apart. There, at one mean-value k-point, away from Γ, VASP relaxed eleven defect structures with PBEsol, and then, with r²SCAN, the best at each charge that the defect held. A relaxation stops, often at its first step in the second functional, once it is predicted to gain under 4 meV more in the first or 8 meV in the second, and that gain is counted. One that runs out of steps may have up to 50 meV left. The size correction (after Kumagai and Oba) uses a static permittivity of 9.1 to 10.4 by axis. Of three sites it is on the one that is lowest at a charge of −1, by 0.02 and 0.76 eV in PBEsol. Its other charges were started only there, and on another site its levels may differ. Of the seven sites that P has, only three were calculated.", "Only the nearest neighbours are listed, so longer bonds may be left out.", "The remaining notes are on the crystal's structure and ground state.", "The gap in r²SCAN is typically 20 to 30% too narrow, by our tests."], "caution": "Some of these results are doubtful; see the notes after them.", "structure": {"cell": {"a": 7.625, "b": 9.831, "c": 10.536}, "sites": [["Li", "4a", 0.0703, 0.0255, 0.0147], ["Li", "4a", 0.0977, 0.801, 0.8093], ["Li", "4a", 0.1508, 0.6929, 0.3161], ["P", "4a", 0.0334, 0.9298, 0.2343], ["P", "4a", 0.0339, 0.9436, 0.566], ["P", "4a", 0.0945, 0.6334, 0.0048], ["P", "4a", 0.1265, 0.2816, 0.0046], ["P", "4a", 0.1366, 0.0483, 0.3882], ["P", "4a", 0.1841, 0.4287, 0.6178], ["P", "4a", 0.218, 0.3747, 0.1805]], "relaxed_in": "r²SCAN", "starting_structure": "a calculated one from the Materials Project"}, "values": {"host_band_gap_eV": 2.54, "stable_charges": [0, -1], "further_charges_may_be_stable": true, "transition_levels": [{"charges": "0/-1", "above_valence_band_eV": 0.39, "below_conduction_band_eV": 2.14}]}, "ground_state": {"method": "r²SCAN", "program": "our DFT code", "energy_above_hull_meV_per_atom": 3, "magnetic_order": "none"}, "notes_on_the_results": {"notes": ["VASP then ran HSE06 on three of the defect's structures and on the perfect cell, with the atoms held. Those are the states that were stable in r²SCAN or might become so, and the hybrid hasn't tested any other charge. The valence-band top is the perfect cell's highest level, moved by r²SCAN's step from its k-point to the true top, and the gap of 2.5 eV is HSE06's by our DFT code.", "As the Fermi level rises through the gap, the defect's charge goes from 0 to −1. (0/−1) lies 0.39 eV above the valence-band top and 2.14 eV below the conduction-band bottom. No positive state was found to be stable in the gap (but no starting structure put a second hole into the first one's distortion).", "Counting from the valence-band top, the study from r²SCAN's energies, in the same gap, has (0/−1) at 0.62 eV. That study's energy at a charge of 0 isn't plain r²SCAN's, whose self-interaction tends to spread a carrier. The trapped hole's energy is taken from its orbital, as calculated in the same structure without that carrier.", "At a charge of −1, it has 3 P at 2.22 to 2.35 Å, where P had 3 P at 2.14 to 2.28 Å. At a charge of 0, with one unpaired electron and 67% of the atoms' spin on two P and one Si, it has 3 P at 2.27 to 2.36 Å, where P had 3 P at 2.14 to 2.28 Å.", "With self-interaction taken out, the study in r²SCAN traps a hole 0.62 eV from the valence-band top, at a charge of 0. Methods can differ by half an eV or more on such a carrier, even on one structure.", "HSE06 often makes so wide a gap too narrow, by a few tenths of an eV or, in the widest, by over 2 eV, so levels may lie further from one edge or both than is given, and one just inside the true gap may be missed."]}, "run_times": {"this_property": ["Our DFT code, r²SCAN single point (40 atoms, 3×3×3 k-mesh): 8 s on 16 vCPUs (AMD EPYC).", "Our DFT code, HSE06 single point with band energies (40 atoms, 3×3×3 k-mesh, bands at 3 k-points): 4.7 min on 32 vCPUs (AMD EPYC).", "Our DFT code, r²SCAN single point with band energies (40 atoms, 36 k-points, bands at 4 k-points): 13 s on 16 vCPUs (AMD EPYC).", "Our DFT code, r²SCAN DFPT Γ-point phonons, permittivity and Born charges with their ground state (40 atoms, 24 k-points, further k-points of its own for the field's response): 3.8 min on 16 vCPUs (AMD EPYC).", "pydefect, finite-size charge corrections, 34 runs: 2 to 4 s each on 4 vCPUs (AMD EPYC), summing to 89 s.", "Its runs, timed or not, include those on the perfect crystal, and the semilocal search for the defect's structures."]}}